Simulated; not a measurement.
{"formula": "HfTi3Sn2C2", "space_group": "P3m1", "property": "electric field gradients and quadrupole couplings", "method": {"name": "r²SCAN", "program": "dft", "known_error": "In our tests on 74 crystals, 83 quadrupole couplings of various elements lay typically 10% from the measured ones, and within 25% four times in five, though small ones can be far off."}, "notes": ["The gradients are for atoms at rest. Vzz is the tensor's principal value of largest size. A coupling is the size of eQVzz/h, for the isotope's tabulated quadrupole moment Q (Stone, IAEA, INDC(NDS)-0833, 2021). A site's number counts its element's sites in the structure's order.", "Spin–orbit coupling is left out, which can move the gradients at and beside Hf and Sn. In our tests it moved some heavy elements' by next to nothing, and Bi's in Bi₂Se₃ by over half."], "caution": "Some of these results are doubtful; see the notes after them.", "structure": {"cell": {"a": 3.209, "c": 13.924}, "sites": [["Hf", "1a", 0, 0, 0], ["Ti", "1a", 0, 0, 0.3408], ["Ti", "1b", "1/3", "2/3", 0.4984], ["Ti", "1b", "1/3", "2/3", 0.8304], ["Sn", "1a", 0, 0, 0.6646], ["Sn", "1b", "1/3", "2/3", 0.1757], ["C", "1c", "2/3", "1/3", 0.4197], ["C", "1c", "2/3", "1/3", 0.9088]], "relaxed_in": "r²SCAN", "starting_structure": "a calculated one from the Open Quantum Materials Database"}, "values": {"sites": {"Hf": {"Vzz_1e21_V_per_m2": 12.5, "asymmetry": 0.0, "isotope": "177Hf", "quadrupole_coupling_size_MHz": 1016, "highest_NQR_line_MHz": 218}, "Ti1": {"Vzz_1e21_V_per_m2": 2.14, "asymmetry": 0.0, "Vzz_axis": "along c", "isotope": "49Ti", "quadrupole_coupling_size_MHz": 12.8, "highest_NQR_line_MHz": 2.74}, "Ti2": {"Vzz_1e21_V_per_m2": 2.16, "asymmetry": 0.0, "Vzz_axis": "along c", "isotope": "49Ti", "quadrupole_coupling_size_MHz": 12.9, "highest_NQR_line_MHz": 2.76}, "Ti3": {"Vzz_1e21_V_per_m2": 1.84, "asymmetry": 0.0, "Vzz_axis": "along c", "isotope": "49Ti", "quadrupole_coupling_size_MHz": 11.0, "highest_NQR_line_MHz": 2.35}, "Sn1": {"Vzz_1e21_V_per_m2": -30.1, "asymmetry": 0.0}, "Sn2": {"Vzz_1e21_V_per_m2": -28.4, "asymmetry": 0.0}, "C1": {"Vzz_1e21_V_per_m2": 0.12, "asymmetry": 0.0}, "C2": {"Vzz_1e21_V_per_m2": 0.23, "asymmetry": 0.0}}}, "ground_state": {"method": "r²SCAN", "program": "dft", "energy_above_hull_meV_per_atom": 16, "magnetic_order": "none"}, "notes_on_the_results": {"notes": ["At Hf, Sn1, Sn2, C1 and C2, a coarser mesh of k-points may change the gradient by up to a quarter, or by 0.04 × 10²¹ V/m² where it is small."]}, "run_times": {"this_property": ["r²SCAN single point with electric field gradients, 2 runs (8 atoms): 21 s (1,800 k-points) and 28 s (3,528 k-points) on 16 vCPUs (AMD EPYC)."]}}